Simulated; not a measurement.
{"formula": "Mn(HSO4)2", "space_group": "P2_1/c", "property": "electronic permittivity and Born charges", "method": {"name": "HSE06 perturbation theory, with the ions held, on the structure from r²SCAN+U (U = 1.7 eV on Mn), in its magnetic order", "program": "dft", "known_error": "In our tests of HSE06 on 15 magnetic insulators, beside four in which it gave no value or didn't finish, the electronic permittivity was typically 6% from the measured one, and no crystal's mean error was much over 10%, except in two compounds of Eu, whose values were 20 and 51% too high, but no tested crystal was molecular or hydrogen-bonded."}, "notes": ["The indices and the reflectance, at normal incidence, hold well below the gap and above the vibrations, and the polarisability is by Clausius and Mossotti's relation. A single permittivity is a mean over directions, and the single index and the reflectance follow from the mean electronic permittivity. The principal indices are listed lowest first, and the birefringence is their spread.", "Tensors have x along a and y in the plane of a and b, and a Born tensor is that of the atom at its site's listed position, with a row for each direction of the field. An element's sites are numbered in the structure's order.", "The structure's stability wasn't tested in HSE06.", "The remaining notes are on the crystal's structure and ground state.", "In our tests on oxides of divalent Mn or Ni, the gap in r²SCAN with a U was mostly too narrow, by up to 1.8 eV.", "r²SCAN+U can choose the wrong magnetic order, or give one to a crystal that really has none."], "values": {"electronic_permittivity": 2.35, "refractive_index": 1.53, "principal_refractive_indices": [1.506, 1.537, 1.558], "birefringence": 0.052, "reflectance_below_the_gap": 0.044, "electronic_polarisability_Å3_per_formula_unit": 11.7, "electronic_permittivity_tensor": [[2.36, 0, 0.02], [0, 2.43, 0], [0.02, 0, 2.27]], "born_charges_e": [{"site": "Mn", "mean": 2.59, "tensor": [[2.79, -0.18, -0.19], [-0.19, 2.51, -0.14], [0.35, 0.17, 2.47]]}, {"site": "H", "mean": 0.68, "tensor": [[0.56, 0.34, 0.19], [0.41, 1.09, 0.36], [0.04, 0.02, 0.39]]}, {"site": "S", "mean": 3.63, "tensor": [[3.7, -0.05, 0.13], [-0.02, 3.89, -0.3], [-0.27, -0.47, 3.3]]}, {"site": "O1", "mean": -1.42, "tensor": [[-2.11, -0.52, 0.36], [-0.51, -1.11, 0.25], [0.45, 0.3, -1.06]]}, {"site": "O2", "mean": -1.57, "tensor": [[-0.97, 0.07, -0.19], [0.15, -2.56, -0.51], [-0.07, -0.65, -1.19]]}, {"site": "O3", "mean": -1.19, "tensor": [[-0.97, 0.43, 0.25], [0.45, -1.46, -0.29], [0.3, -0.36, -1.15]]}, {"site": "O4", "mean": -1.41, "tensor": [[-1.6, -0.35, -0.65], [-0.37, -1.11, -0.3], [-0.63, -0.34, -1.53]]}]}, "structure": {"cell": {"a": 5.043, "b": 8.433, "c": 8.273, "beta": 116.54}, "sites": [["Mn", "2a", 0, 0, 0], ["H", "4e", 0.4341, 0.0166, 0.6514], ["S", "4e", 0.3367, 0.6788, 0.2751], ["O", "4e", 0.0841, 0.6254, 0.3008], ["O", "4e", 0.3055, 0.6549, 0.7171], ["O", "4e", 0.3342, 0.5871, 0.1104], ["O", "4e", 0.38, 0.1507, 0.0682]], "relaxed_in": "r²SCAN+U (U = 1.7 eV on Mn)", "starting_structure": "a calculated one from the Materials Project"}, "ground_state": {"method": "r²SCAN+U", "program": "dft", "energy_above_hull_meV_per_atom": 0, "magnetic_order": "antiferromagnetic"}, "run_times": {"this_property": ["HSE06 single point (26 atoms, 8 k-points, spin-polarised): 42 s on 16 vCPUs (Intel Xeon).", "HSE06 DFPT permittivity and Born charges with their ground state (26 atoms, 8 k-points, further k-points of its own for the field's response, spin-polarised): 11 min on 16 vCPUs (Intel Xeon).", "Together these used 3.0 vCPU-hours."]}}